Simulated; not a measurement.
{"material": "amorphous Mg₀.₈Hf₀.₂O₀.₈₇N₀.₂₂ on Ge", "family": "amorphous insulators on silicon, germanium and other cubic channels", "design": {"channel": "Ge", "host": "Mg", "guest": "Hf", "share": 0.2, "nitrogen": 0.2}, "what": "one periodic stack of amorphous Mg₀.₈Hf₀.₂O₀.₈₇N₀.₂₂ and Ge(001), with two interfaces", "formula": "Hf15Mg60Ge88N20O76", "method": "A stack is periodic, with two abrupt interfaces on Ge(001), and has no native oxide, interlayer, hydrogen or fixed charge. The insulator has just enough extra anions to take the electrons of the faces' cut bonds. The insulator was melted and quenched between the faces by the learned potential PET-MAD, with every mass set to 25 u, under restraints that keep the channel whole, its back bonds free of anions, the anions apart and the film unpolarised. Then r²SCAN relaxed it for up to about eight steps at one k-point, with the channel's inner planes held, and lined up the two sides by the potentials at their atoms. The insulator's edges are medians over 6 cells of the glass alone, which PET-MAD quenched and r²SCAN relaxed. They are from PBE0 with 1/ε∞ of exact exchange, in one snapshot of PET-MAD's zero-point and 300 K vibrations. The channel's edges are HSE06's at r²SCAN's lattice, with the valence edge raised as spin–orbit coupling raises r²SCAN's. The code is our DFT code, but for the channel's lattice and spin–orbit shift and the glass's ε∞, which are VASP's.", "check_against_measurements": {"summary": "This method failed its check, against internal photoemission from one group on 12 channels and photoemission from seven groups on silicon. Between channels, a change in the insulator's conduction edge over the channel's valence edge was 0.68 eV off (root mean square), where 0.5 was allowed and predicting no change gives 0.70. A change of insulator was 0.69 eV off for electrons, against 0.64, and 0.87 for holes, against 0.92. Without silica, both were about twice as far off as predicting no change. Against internal photoemission, the conduction edges of insulators other than silica lay 0.5 eV too low on silicon, on average, and 0.5 eV too high on germanium. Barriers for holes were 0.7 eV too high on average, and Al₂O₃'s and HfO₂'s on silicon 0.9 to 2.3 eV too high. Nine of the alloy channels weren't compared, SiGe among them. The channel's gap, which the barrier for electrons subtracts, is unchecked, as are the density, the permittivity and the bonds.", "properties": {}}, "caveats": ["The potential feels no long-range field, and it sets where the ions near the interface end up, and so the interface's dipole. Melting eight pairs again in r²SCAN moved their mean barriers by up to 0.7 eV, and the standard errors leave that out.", "A stack has a gap if r²SCAN gives it over 0.3 eV at its one k-point. The others are averaged in, and the mean is unsound if they are the majority.", "By our own rule, a cell is partly crystallised if its cations' strongest Bragg peak is over half a perfect crystal's. Glassy ones have 0.15 to 0.4 of it, and some lie between.", "The hybrid's gaps of these glasses can miss those of real films by about 2 eV either way. Silica's is 9.9 eV against a measured 8.9 (Afanas'ev and Stesmans, 2000)."], "this_stack": {"electron_barrier_ev": 1.286, "hole_barrier_ev": 2.335, "r2scan_gap_at_one_k_point_ev": 0.044}, "mean_of_all_stacks": {"electron_barrier_ev": 1.945, "hole_barrier_ev": 1.674, "percent_with_a_gap": 50.0}, "partly_crystallised": false, "strongest_bragg_peak_of_the_cations": 0.234, "mean_atom_of_the_channel_faces": {"bonds_to_insulator_anions": 1.688, "bonds_to_insulator_cations": 0.188, "bonds_along_the_face": 0.25, "share_with_under_four_bonds": 0.062}, "largest_force_left_ev_angstrom": 0.263, "quench_ps": 14.1, "structure_from_learned_potential": {"lattice_angstrom": [[11.361, 0.0, 0.0], [0.0, 11.361, 0.0], [0.0, 0.0, 32.707]], "sites_fractional": [["Ge", 0.0328, 0.0172, 0.4354], ["Ge", 0.2383, 0.2363, 0.4273], ["Ge", 0.0351, 0.5164, 0.432], ["Ge", 0.2426, 0.7498, 0.4378], ["Ge", 0.5486, 0.0201, 0.4346], ["Ge", 0.7341, 0.2218, 0.4285], ["Ge", 0.5664, 0.5283, 0.4373], ["Ge", 0.7107, 0.7011, 0.4343], ["Ge", 0.1319, 0.3775, 0.3854], ["Ge", 0.3846, 0.1121, 0.3924], ["Ge", 0.1358, 0.8775, 0.3902], ["Ge", 0.3892, 0.6243, 0.3988], ["Ge", 0.6312, 0.3742, 0.3889], ["Ge", 0.8804, 0.1125, 0.3902], ["Ge", 0.637, 0.8689, 0.3909], ["Ge", 0.8774, 0.6224, 0.394], ["Ge", 0.9977, 0.2492, 0.3472], ["Ge", 0.2558, 0.0011, 0.3466], ["Ge", 0.9995, 0.7533, 0.3495], ["Ge", 0.2623, 0.5084, 0.3484], ["Ge", 0.4968, 0.2506, 0.3485], ["Ge", 0.7545, 0.9954, 0.3465], ["Ge", 0.4992, 0.7505, 0.3496], ["Ge", 0.7558, 0.5007, 0.3472], ["Ge", 0.125, 0.125, 0.3039], ["Ge", 0.375, 0.375, 0.3039], ["Ge", 0.125, 0.625, 0.3039], ["Ge", 0.375, 0.875, 0.3039], ["Ge", 0.625, 0.125, 0.3039], ["Ge", 0.875, 0.375, 0.3039], ["Ge", 0.625, 0.625, 0.3039], ["Ge", 0.875, 0.875, 0.3039], ["Ge", 0.0, 0.0, 0.2605], ["Ge", 0.25, 0.25, 0.2605], ["Ge", 0.0, 0.5, 0.2605], ["Ge", 0.25, 0.75, 0.2605], ["Ge", 0.5, 0.0, 0.2605], ["Ge", 0.75, 0.25, 0.2605], ["Ge", 0.5, 0.5, 0.2605], ["Ge", 0.75, 0.75, 0.2605], ["Ge", 0.125, 0.375, 0.2171], ["Ge", 0.375, 0.125, 0.2171], ["Ge", 0.125, 0.875, 0.2171], ["Ge", 0.375, 0.625, 0.2171], ["Ge", 0.625, 0.375, 0.2171], ["Ge", 0.875, 0.125, 0.2171], ["Ge", 0.625, 0.875, 0.2171], ["Ge", 0.875, 0.625, 0.2171], ["Ge", 0.0, 0.25, 0.1737], ["Ge", 0.25, 0.0, 0.1737], ["Ge", 0.0, 0.75, 0.1737], ["Ge", 0.25, 0.5, 0.1737], ["Ge", 0.5, 0.25, 0.1737], ["Ge", 0.75, 0.0, 0.1737], ["Ge", 0.5, 0.75, 0.1737], ["Ge", 0.75, 0.5, 0.1737], ["Ge", 0.125, 0.125, 0.1303], ["Ge", 0.375, 0.375, 0.1303], ["Ge", 0.125, 0.625, 0.1303], ["Ge", 0.375, 0.875, 0.1303], ["Ge", 0.625, 0.125, 0.1303], ["Ge", 0.875, 0.375, 0.1303], ["Ge", 0.625, 0.625, 0.1303], ["Ge", 0.875, 0.875, 0.1303], ["Ge", 0.9953, 0.0077, 0.0871], ["Ge", 0.2456, 0.2521, 0.0868], ["Ge", 0.9974, 0.5019, 0.0849], ["Ge", 0.2472, 0.7551, 0.0862], ["Ge", 0.4927, 0.0079, 0.085], ["Ge", 0.7415, 0.2553, 0.0837], ["Ge", 0.502, 0.4996, 0.0879], ["Ge", 0.7502, 0.7469, 0.0868], ["Ge", 0.1201, 0.3741, 0.0421], ["Ge", 0.361, 0.1315, 0.0391], ["Ge", 0.1303, 0.8945, 0.0442], ["Ge", 0.3725, 0.6203, 0.0471], ["Ge", 0.6173, 0.3866, 0.0375], ["Ge", 0.8727, 0.1341, 0.0414], ["Ge", 0.6212, 0.8751, 0.0469], ["Ge", 0.8695, 0.6221, 0.0396], ["Ge", 0.99, 0.2611, 0.9958], ["Ge", 0.2125, 0.0359, 0.99], ["Ge", 0.0005, 0.7674, 0.0058], ["Ge", 0.2835, 0.4692, 0.0035], ["Ge", 0.4366, 0.307, 0.0025], ["Ge", 0.7659, 0.9741, 0.0031], ["Ge", 0.5099, 0.7316, 0.0052], ["Ge", 0.7149, 0.5383, 0.9893], ["O", 0.0525, 0.578, 0.8009], ["O", 0.9223, 0.8974, 0.6767], ["O", 0.2025, 0.2956, 0.7834], ["Mg", 0.5823, 0.0485, 0.6161], ["Mg", 0.0904, 0.1701, 0.6508], ["O", 0.7274, 0.9455, 0.6161], ["O", 0.0295, 0.9712, 0.8936], ["Mg", 0.1899, 0.918, 0.8845], ["O", 0.1421, 0.7955, 0.8433], ["O", 0.518, 0.7812, 0.6254], ["Mg", 0.4055, 0.8954, 0.5958], ["Hf", 0.9917, 0.6981, 0.8392], ["Hf", 0.4847, 0.6653, 0.9068], ["O", 0.6673, 0.2323, 0.9002], ["Hf", 0.6772, 0.5982, 0.5348], ["Mg", 0.6372, 0.097, 0.5234], ["O", 0.4685, 0.6397, 0.8411], ["N", 0.7464, 0.0011, 0.7506], ["Hf", 0.0707, 0.1392, 0.9179], ["O", 0.8262, 0.2315, 0.7102], ["O", 0.0103, 0.9442, 0.5677], ["Hf", 0.0654, 0.1353, 0.5662], ["N", 0.0869, 0.1354, 0.9804], ["O", 0.3394, 0.3754, 0.6937], ["Mg", 0.6011, 0.8679, 0.523], ["O", 0.3932, 0.2785, 0.8639], ["N", 0.1669, 0.275, 0.8952], ["N", 0.7897, 0.3717, 0.6382], ["O", 0.6693, 0.1279, 0.6608], ["O", 0.5956, 0.7894, 0.8959], ["N", 0.6306, 0.1381, 0.46], ["O", 0.8398, 0.7518, 0.9042], ["O", 0.1381, 0.0085, 0.6646], ["O", 0.611, 0.5923, 0.7685], ["Mg", 0.2198, 0.7011, 0.6242], ["Hf", 0.8672, 0.1257, 0.7566], ["Mg", 0.2385, 0.8879, 0.8026], ["Mg", 0.6995, 0.6068, 0.7125], ["Mg", 0.3901, 0.0106, 0.7528], ["N", 0.7541, 0.409, 0.7406], ["O", 0.4769, 0.9571, 0.7047], ["Mg", 0.3461, 0.2971, 0.7478], ["Mg", 0.8557, 0.5631, 0.8988], ["N", 0.2258, 0.0468, 0.5403], ["Hf", 0.4013, 0.4091, 0.5059], ["O", 0.5052, 0.9284, 0.4755], ["O", 0.7451, 0.475, 0.9401], ["O", 0.2533, 0.035, 0.8396], ["Mg", 0.7174, 0.3472, 0.5075], ["Mg", 0.7138, 0.7959, 0.9417], ["O", 0.3095, 0.1397, 0.7222], ["O", 0.8237, 0.2969, 0.4646], ["O", 0.684, 0.9687, 0.9566], ["Mg", 0.3202, 0.4013, 0.9064], ["Mg", 0.1435, 0.1871, 0.7393], ["Mg", 0.1971, 0.4735, 0.7922], ["Mg", 0.6141, 0.0597, 0.7133], ["N", 0.8434, 0.4519, 0.7532], ["Mg", 0.9296, 0.3677, 0.6809], ["O", 0.4445, 0.6938, 0.729], ["O", 0.1057, 0.1605, 0.4511], ["N", 0.1825, 0.2276, 0.5995], ["Mg", 0.299, 0.984, 0.6809], ["Mg", 0.7463, 0.5338, 0.6211], ["Mg", 0.2401, 0.6945, 0.9471], ["O", 0.0812, 0.2852, 0.6941], ["O", 0.8693, 0.8607, 0.9833], ["O", 0.4417, 0.4033, 0.7799], ["O", 0.7611, 0.6702, 0.6596], ["O", 0.8691, 0.1653, 0.8163], ["O", 0.4331, 0.9069, 0.7993], ["O", 0.2719, 0.7962, 0.573], ["N", 0.3011, 0.5414, 0.524], ["Mg", 0.6501, 0.9924, 0.805], ["Mg", 0.4244, 0.0284, 0.8402], ["O", 0.597, 0.519, 0.5864], ["O", 0.7395, 0.727, 0.4894], ["Hf", 0.2495, 0.7235, 0.7298], ["O", 0.3127, 0.3133, 0.4653], ["O", 0.7541, 0.955, 0.5261], ["N", 0.0006, 0.5362, 0.6845], ["O", 0.6892, 0.2386, 0.555], ["Mg", 0.6951, 0.7822, 0.6196], ["Mg", 0.3591, 0.1646, 0.9145], ["O", 0.8008, 0.4727, 0.5358], ["Mg", 0.269, 0.6682, 0.8466], ["O", 0.257, 0.4929, 0.8504], ["O", 0.0714, 0.7513, 0.7225], ["Mg", 0.4379, 0.4541, 0.8386], ["Hf", 0.4944, 0.7376, 0.7905], ["O", 0.2181, 0.5483, 0.7368], ["Mg", 0.4652, 0.7989, 0.6818], ["O", 0.3306, 0.5549, 0.62], ["Mg", 0.8409, 0.9915, 0.5757], ["O", 0.4456, 0.2896, 0.9474], ["Mg", 0.879, 0.841, 0.5055], ["N", 0.2611, 0.0164, 0.9366], ["O", 0.9074, 0.4074, 0.8702], ["Hf", 0.6705, 0.3068, 0.6788], ["Mg", 0.5673, 0.3391, 0.5836], ["Mg", 0.8206, 0.035, 0.6588], ["O", 0.0232, 0.7377, 0.5254], ["O", 0.0274, 0.4482, 0.4816], ["O", 0.3923, 0.0667, 0.6324], ["Mg", 0.573, 0.2815, 0.7783], ["N", 0.9362, 0.1173, 0.6134], ["O", 0.3262, 0.7541, 0.8961], ["Mg", 0.1688, 0.4379, 0.6929], ["Mg", 0.9723, 0.6663, 0.5775], ["Mg", 0.8994, 0.0069, 0.8526], ["N", 0.495, 0.0133, 0.5572], ["N", 0.2669, 0.8208, 0.4866], ["O", 0.7867, 0.6795, 0.5777], ["Mg", 0.6579, 0.0567, 0.9073], ["Mg", 0.9655, 0.8425, 0.928], ["N", 0.0871, 0.7585, 0.9617], ["O", 0.8066, 0.6202, 0.8403], ["O", 0.2757, 0.5221, 0.9511], ["Mg", 0.5981, 0.3761, 0.9253], ["Mg", 0.5516, 0.2252, 0.8563], ["Mg", 0.8029, 0.831, 0.768], ["Hf", 0.8124, 0.2697, 0.8631], ["O", 0.8435, 0.6874, 0.7366], ["Mg", 0.4711, 0.5151, 0.7354], ["O", 0.9727, 0.2566, 0.536], ["Mg", 0.4372, 0.4491, 0.6531], ["O", 0.582, 0.4873, 0.6885], ["O", 0.484, 0.0496, 0.8953], ["Mg", 0.2422, 0.4504, 0.5779], ["O", 0.0072, 0.9477, 0.4829], ["O", 0.2401, 0.9102, 0.7426], ["O", 0.2928, 0.7892, 0.671], ["N", 0.6643, 0.3566, 0.8276], ["O", 0.905, 0.1604, 0.8991], ["Mg", 0.7391, 0.8016, 0.8553], ["Mg", 0.373, 0.9785, 0.5086], ["Mg", 0.0691, 0.9299, 0.7148], ["O", 0.4153, 0.7736, 0.963], ["Mg", 0.9889, 0.274, 0.4768], ["O", 0.5284, 0.716, 0.541], ["Mg", 0.416, 0.9159, 0.9275], ["O", 0.5324, 0.1272, 0.8067], ["Mg", 0.0815, 0.437, 0.8776], ["Hf", 0.3362, 0.1542, 0.578], ["O", 0.1341, 0.6311, 0.45], ["Mg", 0.4141, 0.2099, 0.6768], ["Mg", 0.999, 0.5873, 0.7456], ["O", 0.0263, 0.0651, 0.7483], ["Mg", 0.3603, 0.7061, 0.5228], ["O", 0.0443, 0.7421, 0.6258], ["Mg", 0.8257, 0.252, 0.5949], ["Mg", 0.9635, 0.4277, 0.5394], ["O", 0.5457, 0.2257, 0.7228], ["Mg", 0.4706, 0.6374, 0.5946], ["O", 0.6519, 0.813, 0.8008], ["N", 0.4051, 0.3111, 0.5566], ["Mg", 0.031, 0.9212, 0.6293], ["N", 0.6142, 0.6557, 0.9704], ["O", 0.5215, 0.3014, 0.6392], ["O", 0.8972, 0.8454, 0.8201], ["O", 0.4873, 0.4878, 0.8996], ["Hf", 0.938, 0.7053, 0.6783], ["Mg", 0.1293, 0.5891, 0.5112], ["O", 0.7286, 0.9868, 0.8592], ["Hf", 0.1454, 0.8769, 0.5316], ["O", 0.0279, 0.6007, 0.8876], ["Mg", 0.2375, 0.2245, 0.8386], ["Hf", 0.727, 0.5074, 0.804], ["N", 0.5769, 0.4752, 0.4916], ["O", 0.0751, 0.5251, 0.567], ["O", 0.3011, 0.7201, 0.79]]}, "structure_after_r2scan": {"lattice_angstrom": [[11.361, 0.0, 0.0], [0.0, 11.361, 0.0], [0.0, 0.0, 32.707]], "sites_fractional": [["Ge", 0.0303, 0.015, 0.4348], ["Ge", 0.2347, 0.2353, 0.4274], ["Ge", 0.0339, 0.5163, 0.4315], ["Ge", 0.2398, 0.7482, 0.4371], ["Ge", 0.5453, 0.0202, 0.4343], ["Ge", 0.7328, 0.221, 0.4283], ["Ge", 0.5636, 0.5267, 0.4374], ["Ge", 0.7067, 0.6983, 0.4341], ["Ge", 0.13, 0.3763, 0.3854], ["Ge", 0.3815, 0.1126, 0.3928], ["Ge", 0.1344, 0.8767, 0.3897], ["Ge", 0.387, 0.624, 0.3993], ["Ge", 0.6307, 0.3736, 0.389], ["Ge", 0.8774, 0.111, 0.3902], ["Ge", 0.6339, 0.8691, 0.3913], ["Ge", 0.8758, 0.6225, 0.3943], ["Ge", 0.9965, 0.2474, 0.347], ["Ge", 0.2549, 0.0009, 0.3461], ["Ge", 0.9983, 0.7517, 0.3489], ["Ge", 0.2615, 0.508, 0.3482], ["Ge", 0.4965, 0.2505, 0.3482], ["Ge", 0.7523, 0.993, 0.346], ["Ge", 0.4982, 0.7491, 0.3492], ["Ge", 0.7548, 0.4998, 0.3468], ["Ge", 0.125, 0.125, 0.3039], ["Ge", 0.375, 0.375, 0.3039], ["Ge", 0.125, 0.625, 0.3039], ["Ge", 0.375, 0.875, 0.3039], ["Ge", 0.625, 0.125, 0.3039], ["Ge", 0.875, 0.375, 0.3039], ["Ge", 0.625, 0.625, 0.3039], ["Ge", 0.875, 0.875, 0.3039], ["Ge", 0.0, 0.0, 0.2605], ["Ge", 0.25, 0.25, 0.2605], ["Ge", 0.0, 0.5, 0.2605], ["Ge", 0.25, 0.75, 0.2605], ["Ge", 0.5, 0.0, 0.2605], ["Ge", 0.75, 0.25, 0.2605], ["Ge", 0.5, 0.5, 0.2605], ["Ge", 0.75, 0.75, 0.2605], ["Ge", 0.125, 0.375, 0.2171], ["Ge", 0.375, 0.125, 0.2171], ["Ge", 0.125, 0.875, 0.2171], ["Ge", 0.375, 0.625, 0.2171], ["Ge", 0.625, 0.375, 0.2171], ["Ge", 0.875, 0.125, 0.2171], ["Ge", 0.625, 0.875, 0.2171], ["Ge", 0.875, 0.625, 0.2171], ["Ge", 0.0, 0.25, 0.1737], ["Ge", 0.25, 0.0, 0.1737], ["Ge", 0.0, 0.75, 0.1737], ["Ge", 0.25, 0.5, 0.1737], ["Ge", 0.5, 0.25, 0.1737], ["Ge", 0.75, 0.0, 0.1737], ["Ge", 0.5, 0.75, 0.1737], ["Ge", 0.75, 0.5, 0.1737], ["Ge", 0.125, 0.125, 0.1303], ["Ge", 0.375, 0.375, 0.1303], ["Ge", 0.125, 0.625, 0.1303], ["Ge", 0.375, 0.875, 0.1303], ["Ge", 0.625, 0.125, 0.1303], ["Ge", 0.875, 0.375, 0.1303], ["Ge", 0.625, 0.625, 0.1303], ["Ge", 0.875, 0.875, 0.1303], ["Ge", 0.9957, 0.0067, 0.0873], ["Ge", 0.2459, 0.251, 0.0871], ["Ge", 0.9951, 0.504, 0.0853], ["Ge", 0.2465, 0.756, 0.0869], ["Ge", 0.4929, 0.0068, 0.0857], ["Ge", 0.741, 0.2552, 0.0848], ["Ge", 0.5015, 0.499, 0.0883], ["Ge", 0.7513, 0.7458, 0.0864], ["Ge", 0.1212, 0.3782, 0.0439], ["Ge", 0.3587, 0.126, 0.0394], ["Ge", 0.129, 0.8931, 0.0441], ["Ge", 0.3698, 0.6194, 0.0479], ["Ge", 0.6153, 0.3821, 0.0382], ["Ge", 0.8694, 0.1326, 0.043], ["Ge", 0.6185, 0.8726, 0.0471], ["Ge", 0.8717, 0.6237, 0.0377], ["Ge", 0.9932, 0.2584, 0.0008], ["Ge", 0.2074, 0.0349, 0.9896], ["Ge", 0.0056, 0.7683, 0.0035], ["Ge", 0.2857, 0.4657, 0.0041], ["Ge", 0.4352, 0.3017, 0.005], ["Ge", 0.7636, 0.9728, 0.0044], ["Ge", 0.5096, 0.7263, 0.0064], ["Ge", 0.7117, 0.5321, 0.9908], ["O", 0.0399, 0.5703, 0.8045], ["O", 0.9181, 0.8936, 0.6763], ["O", 0.1917, 0.292, 0.7838], ["Mg", 0.5799, 0.0435, 0.6148], ["Mg", 0.0897, 0.1656, 0.6502], ["O", 0.7253, 0.9409, 0.6148], ["O", 0.0128, 0.9861, 0.8922], ["Mg", 0.1739, 0.9214, 0.8866], ["O", 0.1325, 0.7878, 0.8476], ["O", 0.5132, 0.7764, 0.6256], ["Mg", 0.4028, 0.8908, 0.5951], ["Hf", 0.9829, 0.6916, 0.8436], ["Hf", 0.4813, 0.6586, 0.9088], ["O", 0.6535, 0.2238, 0.8996], ["Hf", 0.6739, 0.5958, 0.5346], ["Mg", 0.6331, 0.0942, 0.5224], ["O", 0.4628, 0.6351, 0.8423], ["N", 0.7396, 0.9963, 0.7515], ["Hf", 0.0559, 0.1507, 0.9182], ["O", 0.8211, 0.2255, 0.7097], ["O", 0.0089, 0.9417, 0.5676], ["Hf", 0.0654, 0.1337, 0.5658], ["N", 0.0878, 0.1401, 0.9803], ["O", 0.3322, 0.373, 0.6941], ["Mg", 0.5995, 0.8651, 0.5223], ["O", 0.3793, 0.2702, 0.8668], ["N", 0.1431, 0.2816, 0.8909], ["N", 0.7847, 0.3663, 0.6371], ["O", 0.6638, 0.1205, 0.6604], ["O", 0.5926, 0.7824, 0.8973], ["N", 0.6275, 0.1384, 0.4595], ["O", 0.8388, 0.7583, 0.9047], ["O", 0.1358, 0.0038, 0.6649], ["O", 0.6199, 0.5761, 0.7712], ["Mg", 0.2163, 0.6979, 0.624], ["Hf", 0.8593, 0.12, 0.7564], ["Mg", 0.2289, 0.8793, 0.8041], ["Mg", 0.6994, 0.601, 0.7141], ["Mg", 0.3843, 0.0055, 0.7547], ["N", 0.7669, 0.4031, 0.7407], ["O", 0.4714, 0.949, 0.7067], ["Mg", 0.3333, 0.2962, 0.7479], ["Mg", 0.8349, 0.5702, 0.9025], ["N", 0.2234, 0.0433, 0.5406], ["Hf", 0.3968, 0.4062, 0.5058], ["O", 0.5048, 0.9286, 0.4759], ["O", 0.7384, 0.4693, 0.9405], ["O", 0.2419, 0.0278, 0.8394], ["Mg", 0.7104, 0.344, 0.5067], ["Mg", 0.71, 0.7943, 0.943], ["O", 0.3042, 0.1357, 0.7232], ["O", 0.8211, 0.2946, 0.4652], ["O", 0.6868, 0.9675, 0.9567], ["Mg", 0.2959, 0.4017, 0.9039], ["Mg", 0.1358, 0.181, 0.7393], ["Mg", 0.1952, 0.4712, 0.793], ["Mg", 0.6082, 0.0542, 0.7131], ["N", 0.8532, 0.4457, 0.753], ["Mg", 0.9258, 0.3617, 0.6786], ["O", 0.4435, 0.6829, 0.7306], ["O", 0.1021, 0.1579, 0.4505], ["N", 0.1821, 0.226, 0.5991], ["Mg", 0.297, 0.9785, 0.6813], ["Mg", 0.7409, 0.5301, 0.6211], ["Mg", 0.2364, 0.6922, 0.9485], ["O", 0.0769, 0.2805, 0.6936], ["O", 0.8699, 0.8638, 0.985], ["O", 0.43, 0.3987, 0.7808], ["O", 0.7559, 0.6657, 0.6603], ["O", 0.8646, 0.1513, 0.8174], ["O", 0.427, 0.8965, 0.8009], ["O", 0.2688, 0.7921, 0.5728], ["N", 0.2986, 0.5381, 0.5254], ["Mg", 0.6368, 0.9849, 0.8048], ["Mg", 0.4122, 0.0186, 0.8413], ["O", 0.5924, 0.5172, 0.5865], ["O", 0.7378, 0.7229, 0.4892], ["Hf", 0.2451, 0.72, 0.7305], ["O", 0.3015, 0.3094, 0.4678], ["O", 0.7524, 0.9516, 0.5252], ["N", 0.9935, 0.5306, 0.6848], ["O", 0.6858, 0.2346, 0.5546], ["Mg", 0.6911, 0.7777, 0.6194], ["Mg", 0.3627, 0.1579, 0.9174], ["O", 0.7944, 0.4675, 0.5363], ["Mg", 0.269, 0.6653, 0.8481], ["O", 0.2527, 0.4922, 0.8501], ["O", 0.0681, 0.7481, 0.7223], ["Mg", 0.4367, 0.4514, 0.8397], ["Hf", 0.491, 0.7288, 0.7917], ["O", 0.1969, 0.5467, 0.7382], ["Mg", 0.4626, 0.7909, 0.6826], ["O", 0.3264, 0.551, 0.6207], ["Mg", 0.8391, 0.9886, 0.5745], ["O", 0.4472, 0.2782, 0.9506], ["Mg", 0.8777, 0.837, 0.5045], ["N", 0.2561, 0.0141, 0.9363], ["O", 0.8777, 0.4054, 0.8501], ["Hf", 0.6653, 0.3001, 0.6772], ["Mg", 0.5651, 0.337, 0.5833], ["Mg", 0.8179, 0.0322, 0.6573], ["O", 0.0204, 0.7347, 0.5255], ["O", 0.0242, 0.448, 0.4812], ["O", 0.3892, 0.0623, 0.6331], ["Mg", 0.5589, 0.2739, 0.7786], ["N", 0.9341, 0.115, 0.613], ["O", 0.3253, 0.7504, 0.8975], ["Mg", 0.1618, 0.435, 0.6927], ["Mg", 0.9692, 0.6634, 0.5774], ["Mg", 0.8912, 0.9914, 0.8474], ["N", 0.4911, 0.0107, 0.5572], ["N", 0.2651, 0.819, 0.4861], ["O", 0.7832, 0.676, 0.5777], ["Mg", 0.6476, 0.0488, 0.9073], ["Mg", 0.9542, 0.8591, 0.9295], ["N", 0.0846, 0.7703, 0.9569], ["O", 0.7788, 0.6203, 0.8463], ["O", 0.2715, 0.5192, 0.9521], ["Mg", 0.5898, 0.3675, 0.927], ["Mg", 0.5367, 0.2183, 0.8563], ["Mg", 0.7962, 0.824, 0.7683], ["Hf", 0.7973, 0.2565, 0.8616], ["O", 0.8425, 0.6826, 0.7371], ["Mg", 0.481, 0.5064, 0.7379], ["O", 0.9715, 0.2552, 0.5359], ["Mg", 0.4332, 0.4466, 0.6541], ["O", 0.5829, 0.4784, 0.6897], ["O", 0.4764, 0.0381, 0.8954], ["Mg", 0.2361, 0.4455, 0.5785], ["O", 0.0067, 0.9437, 0.4823], ["O", 0.234, 0.9042, 0.7439], ["O", 0.2901, 0.782, 0.6722], ["N", 0.6483, 0.3474, 0.8273], ["O", 0.8923, 0.1926, 0.9066], ["Mg", 0.7282, 0.7949, 0.856], ["Mg", 0.369, 0.9762, 0.5076], ["Mg", 0.0642, 0.9254, 0.7144], ["O", 0.4122, 0.7663, 0.9644], ["Mg", 0.9867, 0.2724, 0.476], ["O", 0.5251, 0.7142, 0.5407], ["Mg", 0.4031, 0.9053, 0.9271], ["O", 0.5156, 0.1191, 0.8061], ["Mg", 0.0535, 0.4285, 0.8684], ["Hf", 0.3365, 0.1502, 0.5777], ["O", 0.1319, 0.6306, 0.4502], ["Mg", 0.4076, 0.2071, 0.6771], ["Mg", 0.0093, 0.5885, 0.7461], ["O", 0.0173, 0.0589, 0.7482], ["Mg", 0.3577, 0.703, 0.5217], ["O", 0.0404, 0.7372, 0.6263], ["Mg", 0.8258, 0.2507, 0.5924], ["Mg", 0.9584, 0.427, 0.538], ["O", 0.5443, 0.2219, 0.7225], ["Mg", 0.4634, 0.6332, 0.5935], ["O", 0.6452, 0.8075, 0.8007], ["N", 0.4053, 0.3065, 0.5559], ["Mg", 0.0283, 0.9173, 0.6291], ["N", 0.6138, 0.6513, 0.9714], ["O", 0.5158, 0.2977, 0.6389], ["O", 0.89, 0.8336, 0.8201], ["O", 0.4813, 0.4813, 0.9009], ["Hf", 0.9321, 0.7011, 0.6787], ["Mg", 0.1268, 0.5858, 0.5113], ["O", 0.7215, 0.9847, 0.8586], ["Hf", 0.1421, 0.8751, 0.5308], ["O", 0.0024, 0.5795, 0.8893], ["Mg", 0.2275, 0.2174, 0.8389], ["Hf", 0.7394, 0.491, 0.8097], ["N", 0.5725, 0.4732, 0.4919], ["O", 0.0701, 0.5209, 0.567], ["O", 0.2924, 0.7137, 0.7909]]}, "definitions": "The barrier for holes is the channel's valence edge less the insulator's, and that for electrons is the insulator's conduction edge less the channel's. By our own rule, the glass's valence edge passes over one filled level for every 20 anions, which in oxides usually puts it 0.2 to 0.7 eV under the highest, and with nitrogen can put it further. Its conduction edge passes over up to as many empty levels that are spread over fewer than ten atoms.", "run_times": ["r²SCAN and HSE06 on the channel's crystal in our DFT code (8 atoms): 44 s on 16 vCPUs (Intel Xeon).", "melt, quench and vibrations of the glass with PET-MAD, 6 runs (125 atoms): 2,542 to 2,784 s each on 4 vCPUs (AMD EPYC).", "r²SCAN relaxation of the glass in our DFT code, 6 runs (125 atoms): 129 to 485 s each on 16 vCPUs (AMD EPYC).", "levels of the glass in our DFT code, once with HSE06 and twice with dielectric-dependent PBE0, 6 runs (125 atoms): 447 to 777 s each on 16 vCPUs (AMD EPYC, Intel Xeon).", "melt and quench of the insulator on the channel with PET-MAD, 10 runs (259 atoms): 1,091 to 1,619 s each on 16 vCPUs (AMD EPYC).", "r²SCAN relaxation of the stack in our DFT code, 10 runs (259 atoms): 233 to 690 s each on 16 vCPUs (AMD EPYC, Intel Xeon)."]}